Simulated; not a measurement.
{"formula": "PdSe", "space_group": "R3m", "property": "band gap", "method": {"name": "HSE06, without phonons or spin–orbit coupling", "program": "dft", "known_error": "In our tests HSE06 closed several narrow gaps, of up to 0.3 eV, and an optical one of 0.75 eV. A zero can also be false where the real crystal has a lower symmetry."}, "notes": ["The calculation keeps the crystal's symmetry, so it could miss a gap that needs orbitals or charges to order, or atoms to pair."], "caution": "The crystal's structure or ground state is in some doubt; see the notes after the results.", "values": {"band_gap_eV": 0.0}, "measured": ["Measured on PdSe (B34, P42/m): band gap 0.2 eV (polycrystal, thermal gap, n-type).", "Measured on PdSe (P42/m): band gap 0.2 eV (thermal gap)."], "structure": {"cell": {"a": 10.725, "c": 3.472}, "sites": [["Pd", "9b", 0.0864, 0.9136, 0], ["Se", "9b", 0.2203, 0.7797, 0.1522]], "relaxed_in": "r²SCAN", "starting_structure": "a calculated one from the Open Quantum Materials Database"}, "ground_state": {"method": "r²SCAN", "program": "dft", "energy_above_hull_meV_per_atom": 60, "band_gap_eV": 0.0, "magnetic_order": "none"}, "notes_on_the_results": {"notes": ["The remaining notes are on the crystal's structure and ground state.", "The crystal lies 60 meV per atom above another structure of this formula, a measured one (COD 8101145) in space group P4_2/mbc."]}, "run_times": {"this_property": ["HSE06 single point with band energies (6 atoms, 128 k-points, bands at 6 k-points): 35 s on 16 vCPUs (AMD EPYC).", "HSE06 single point (6 atoms, 128 k-points): 17 s on 16 vCPUs (AMD EPYC).", "Together these used 14 vCPU-minutes."]}}